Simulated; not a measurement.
{"formula": "MoCoZn2", "space_group": "P4mm", "property": "magnetocrystalline anisotropy and orbital moments", "method": {"name": "r²SCAN with spin–orbit coupling, in the projected form, by second variation, summed by tetrahedra", "program": "dft", "known_error": "On 20 ferromagnetic metals in our tests, given their measured structures and orders, it had the measured easy direction for 16 and the anisotropy constant within a factor of two for 10, but another order can reverse its sign. r²SCAN has no unique form for spins that can tilt. On 60 random magnets with small cells, in the DFT code but with smearing, older PAW data and coarser k-meshes, the spin–orbit part in its multicollinear form, which we trust less, differed from the projected form's by a median of 21%, and had the other sign for 6. In the projected form, second variation came within 10% of self-consistent runs for 56 of the 58 of those that had both."}, "notes": ["In the calculated order, spins are opposed in all of the Co–Co pairs at 2.77 Å and in none at 3.92 Å. The real crystal's pattern can be another.", "The anisotropy is for 0 K, and includes the dipolar energy. We haven't tested the orbital moments against measurements.", "The remaining notes are on the crystal's structure and ground state.", "r²SCAN puts the magnetic metals Cr, Fe and Co too low in energy beside many of their compounds, so one that has been made can seem unstable, most of all where that element is among its competing phases.", "r²SCAN can give a metal moments that are too large, or that the real one lacks, and can choose the wrong order."], "caution": "Some of these results are doubtful; see the notes after them.", "values": {"anisotropy_constant_MJ_per_m3": 0.036, "anisotropy_energy_meV_per_magnetic_atom": 0.012, "easy_axis": "c", "direction_is_clear_of_the_k_point_error": false, "orbital_moments_μB": {"spins along c": {"Co": 0.066}, "spins along a": {"Co": 0.065}}}, "structure": {"cell": {"a": 2.772, "c": 6.941}, "sites": [["Mo", "1a", 0, 0, 0], ["Co", "1b", 0.5, 0.5, 0.2371], ["Zn", "1a", 0, 0, 0.4634], ["Zn", "1b", 0.5, 0.5, 0.7196]], "relaxed_in": "r²SCAN", "starting_structure": "a calculated one from the Alexandria database"}, "ground_state": {"method": "r²SCAN", "program": "dft", "energy_above_hull_meV_per_atom": 67, "magnetic_order": "antiferromagnetic"}, "notes_on_the_results": {"notes": ["Spin–orbit coupling is added to the collinear state by second variation. In r²SCAN the spin moments within atomic spheres are Co ±1.47 μB.", "The easy axis comes out as c. Spins at right angles to it, along a, cost 0.0121 meV per magnetic atom more, so K = 0.0362 MJ/m³, to within about 0.0209 from the k-points and how they are summed. K is too near its error, so which direction is easier isn't settled.", "In meV per magnetic atom, the energy along a less that along c is made of +0.0013 from spin–orbit coupling in second variation with smearing, +0.0002 from removing the smearing and +0.0106 from the dipolar fields between the atoms (without a sample's shape). Half the change in each element's spin–orbit energy is Mo −0.0648, Co +0.0594, Zn +0.0083. That splits what two elements cause together equally between them, and would add up to the first part if second order were exact.", "Orbital moments are means over a site's atoms, projected on orthogonalised (Löwdin) atomic orbitals, in second variation, and positive where parallel to the atom's spin.", "The elements' parts nearly cancel, so second variation may be far off a self-consistent result.", "The dipolar part is summed over the spin density of the run without spin–orbit coupling. It leaves out each atom's field on itself, taking an atom to be all the points that lie nearest to it. With touching spheres as the atoms, it would be +0.0099 meV per magnetic atom, in place of +0.0106.", "In its projected form, r²SCAN sees the spin density only along the direction that is being tested, so a tilt of the spins away from that direction has no exchange field.", "By the DFT code's own check, second variation's spin–orbit part may be off even in sign, through terms of higher order in the coupling or too coarse a k-mesh.", "The finest k-mesh has 3,456 points. The directions' energies are summed on it by tetrahedra, which have no smearing but converge more slowly with the k-mesh. The density, the spin and orbital moments and the elements' shares have a Gaussian smearing of 0.1 eV. The PAW data and the cutoff, of 561 eV, are the defaults of the DFT code."]}, "run_times": {"this_property": ["r²SCAN single point (8 atoms, 432 k-points, spin-polarised): 51 s on 4 vCPUs (Intel Xeon).", "NumPy and SciPy, dipolar sum over the spin density: 6 s on 4 vCPUs (Intel Xeon).", "r²SCAN single point with force-theorem magnetic anisotropy, continued from the converged state (8 atoms, 432 k-points, 3,456-point k-mesh for the non-self-consistent bands, spin-polarised): 7.7 min on 4 vCPUs (Intel Xeon).", "Together these used 35 vCPU-minutes."]}}